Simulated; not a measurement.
{"formula": "BaLaPt8B2", "space_group": "P6/mmm", "property": "relaxed structure and formation energy", "method": {"name": "r²SCAN", "program": "our DFT code", "known_error": "On alloys and other crystals with few anions or none in our tests, it missed measured formation enthalpies by 0.05 eV per atom and volumes by 1.5% on average. Its competing phases and elements may have used any of our builds. Put on one zero, their energies agreed within 0.13 meV per atom in nine of ten, but about one magnetic run in fifty ended in another state."}, "notes": ["A learned potential took the relaxation's first steps, and DFT finished it. No distortion of lower symmetry was looked for, except any that an order of spins or orbitals brings, so the crystal may be unstable against one.", "The values with spin–orbit coupling rest on a further run, with no atom moved. All the others leave it out. In our tests on six compounds, our DFT code and VASP differed by 0.01 eV per atom on average in the coupling's effect on the formation energy.", "The hull is built from a list of measured and predicted phases of these elements, in the same method. Most of those were relaxed by a learned potential and then loosely by DFT, which in a few left the potential's cell as it was.", "In our tests the cohesive energies of 22 transition metals missed by 0.4 eV per atom on average, and a compound carries its elements' errors in proportion.", "The states at the Fermi level are averaged over about 0.1 eV.", "A label such as Pt1 counts that element's sites, in the structure's order.", "Our list of phases has no other structure of this formula, so none was compared."], "values": {"formation_energy_eV_per_atom": -0.753, "energy_above_hull_meV_per_atom": 33, "cohesive_energy_eV_per_atom": 6.07, "band_gap_eV": 0.0, "states_at_fermi_level_per_eV_per_atom": 0.24, "unenhanced_sommerfeld_coefficient_mJ_per_K2_per_mol_of_atoms": 0.57, "density_g_per_cm3": 15.13, "volume_Å3_per_atom": 16.99, "magnetic_order": "none", "formation_energy_with_spin_orbit_eV_per_atom": -0.716, "band_gap_with_spin_orbit_eV": 0.0, "states_at_fermi_level_with_spin_orbit_per_eV_per_atom": 0.27, "dimensions_of_bonding": 3, "is_polar": false, "nearest_neighbours_Å": {"Pt–B": 2.21, "Pt–Pt": 2.78, "Ba–Pt": 3.17, "La–Pt": 3.22}, "neighbours": {"Ba": "12 Pt at 3.17 Å, 6 B at 3.22 Å and 2 La at 3.80 Å", "La": "18 Pt (6 at 3.22 and 12 at 3.60 Å) and 2 Ba at 3.80 Å", "Pt1": "9 Pt (6 at 2.79 and 3 at 3.22 Å) and 3 La at 3.22 Å", "Pt2": "2 B at 2.21 Å (93° apart), 7 Pt (4 at 2.78, 2 at 2.79 and 1 at 3.04 Å), 2 Ba at 3.17 Å and 2 La at 3.60 Å", "B": "6 Pt at 2.21 Å and 3 Ba at 3.22 Å [BPt₆Ba₃ tricapped trigonal prism]"}, "lowest_mixture_of_other_formulas": [{"formula": "LaPt6B2", "space_group": "P6/mmm", "share_of_atoms": 0.75, "formation_energy_eV_per_atom": -0.76, "structure_is_from": "Alexandria"}, {"formula": "BaPt2", "space_group": "Fd-3m", "share_of_atoms": 0.25, "formation_energy_eV_per_atom": -0.863, "structure_is_from": "the Materials Project"}], "energy_above_that_mixture_meV_per_atom": 33}, "structure": {"cell": {"a": 5.569, "c": 7.593}, "sites": [["Ba", "1a", 0, 0, 0], ["La", "1b", 0, 0, 0.5], ["Pt", "2d", "1/3", "2/3", 0.5], ["Pt", "6i", 0.5, 0, 0.2001], ["B", "2c", "1/3", "2/3", 0]], "relaxed_in": "r²SCAN", "before_relaxation": {"source": "a calculated one from the Open Quantum Materials Database", "space_group": "P6/mmm", "cell": {"a": 5.605, "c": 7.643}, "sites": [["Ba", "1a", 0, 0, 0], ["La", "1b", 0, 0, 0.5], ["Pt", "2d", "1/3", "2/3", 0.5], ["Pt", "6i", 0.5, 0, 0.2001], ["B", "2c", "1/3", "2/3", 0]]}}, "notes_on_the_results": {"notes": ["The formation energy is relative to bcc Ba, double hcp La, fcc Pt and α-rhombohedral B.", "No lower state came from starting with parallel spins."]}, "run_times": {"relaxation_and_ground_state": ["The learned potential PET-MAD, first guess at the structure, which DFT may not use (12 atoms): 13 s on 4 vCPUs (AMD EPYC).", "Our DFT code, r²SCAN single point, 5 runs (12 atoms): from 11 s (245 k-points, light settings) to 22 s (245 k-points, spin-polarised, light settings) on 4 vCPUs (Intel Xeon), summing to 83 s.", "Our DFT code, r²SCAN relaxation, 2 runs (12 atoms): 6 s (245 k-points, 5 steps) and 11 s (567 k-points, 4 steps) on 16 vCPUs (Intel Xeon).", "Our DFT code, r²SCAN single point with band energies (12 atoms, 294 k-points, bands at 109 k-points): 19 s on 16 vCPUs (Intel Xeon).", "Our DFT code, r²SCAN single point with density of states (12 atoms, 108 k-points, 864-point k-mesh for the density of states): 40 s on 4 vCPUs (Intel Xeon).", "Our DFT code, r²SCAN+SOC single point with density of states (12 atoms, 108 k-points, 864-point k-mesh for the density of states): 15 s on 16 vCPUs (AMD EPYC).", "Together these used 23 vCPU-minutes."]}}